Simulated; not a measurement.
{"formula": "Ag3(AsF6)F6", "space_group": "P-1", "property": "band gap", "method": {"name": "HSE06, without phonons or spin–orbit coupling", "program": "dft", "known_error": "We have no test on such magnets, and in our tests on 44 magnetic insulators of 3d metals HSE06 missed the measured gap by 0.7 eV on average."}, "notes": ["The least direct gap is taken within one spin.", "Coordinates of k are in the reciprocal axes of the conventional cell.", "The remaining notes are on the crystal's structure and ground state.", "r²SCAN can choose the wrong magnetic order, or give one to a crystal that really has none."], "structure": {"cell": {"a": 5.146, "b": 5.739, "c": 7.791, "alpha": 80.22, "beta": 84.95, "gamma": 86.46}, "sites": [["Ag", "1a", 0, 0, 0], ["Ag", "1b", 0, 0, 0.5], ["Ag", "1e", 0.5, 0.5, 0], ["As", "1h", 0.5, 0.5, 0.5], ["F", "2i", 0.1131, 0.9951, 0.7447], ["F", "2i", 0.169, 0.6541, 0.0746], ["F", "2i", 0.2568, 0.3619, 0.4177], ["F", "2i", 0.3044, 0.5094, 0.6903], ["F", "2i", 0.3517, 0.1951, 0.0625], ["F", "2i", 0.3663, 0.7788, 0.4095]], "relaxed_in": "r²SCAN", "starting_structure": "a calculated one from the Alexandria database"}, "values": {"band_gap_eV": 1.57, "gap_type": "between opposite spins", "valence_top_at": "zone-boundary point k = (0.5, 0, 0)", "conduction_bottom_at": "zone-boundary point k = (0, 0, 0.5)", "least_direct_gap_eV": 1.68, "least_direct_gap_at": "zone-boundary point k = (0, 0, 0.5)", "sizes_of_the_largest_moments_within_atomic_spheres_μB": {"Ag": 0.58}}, "ground_state": {"method": "r²SCAN", "program": "dft", "energy_above_hull_meV_per_atom": 0, "band_gap_eV": 0.24, "magnetic_order": "ferrimagnetic"}, "notes_on_the_results": {"notes": ["The valence top is in the spin of the negative moments, and the conduction bottom in the other.", "The remaining notes are on the crystal's structure and ground state.", "Its opposed Ag moments are equal, as in an antiferromagnet, and it counts as ferrimagnetic only because no symmetry relates their sites."]}, "run_times": {"this_property": ["HSE06 single point with band energies, 2 runs (16 atoms, 32 k-points, spin-polarised): 50 s (bands at 3 k-points) and 55 s (bands at 7 k-points) on 16 vCPUs (AMD EPYC)."]}}